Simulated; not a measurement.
{"formula": "Cs2Se3", "space_group": "Cmc2_1", "property": "lattice thermal conductivity", "of": {"temperature_K": 600}, "method": {"name": "the phonons' Boltzmann equation with three-phonon, four-phonon and isotope scattering, and wave-like tunnelling between branches, on forces from r²SCAN+rVV10", "program": "The DFT code, phono3py 4.13 and FourPhonon 1.3, with our own scripts for the force constants", "known_error": "In our tests near 300 K, some in PBEsol, crystals that were too anharmonic for this method or had imaginary modes came out at 0.3 to 4 times the measured value."}, "notes": ["An element's sites are numbered in the order in which the structure lists them.", "Wavevectors q are in the reciprocal axes of the conventional cell."], "caution": "Some of these results are doubtful; see the notes after them.", "values": {"conductivity_W_per_m_K": null}, "structure": {"cell": {"a": 7.907, "b": 11.497, "c": 8.147}, "sites": [["Cs", "4a", 0, 0.076, 0], ["Cs", "4a", 0, 0.4052, 0.2213], ["Se", "4a", 0, 0.2877, 0.6777], ["Se", "8b", 0.2375, 0.3328, 0.8463]], "relaxed_in": "r²SCAN+rVV10", "starting_structure": "a measured one from the Crystallography Open Database"}, "ground_state": {"method": "r²SCAN+rVV10", "program": "dft", "energy_above_hull_meV_per_atom": 0, "magnetic_order": "none"}, "notes_on_the_results": {"notes": ["The conductivity isn't settled, since in displacements as large as thermal motion's at 600 K the cubic forces are 39.0% of the harmonic ones, and we trust force constants of the lattice at rest only up to 30%. The fitted force constants give no imaginary phonon.", "Its phonons' widths are on average 11.9% of their frequencies, where we trust this perturbation theory only up to 8%. Without four-phonon scattering, whose calculated rates are unsure once they are so high, the mean width would be 7.8%. The solution itself came to 0.33 W/(m K), as a mean over directions. That and the figures below may be far off, and count as no values. In our tests, crystals that were too anharmonic mostly came out at 0.4 to 0.9 times their measured conductivities, but CuI at 4 times. The force constants were fitted to the forces in 142 randomly displaced supercells, with Born charges found by perturbation theory with r²SCAN.", "By direction, the solution came to 0.36 W/(m K) along a, 0.34 along b and 0.27 along c.", "The heat capacity is 1.11 MJ/(m³ K). In displacements as large as classical thermal motion's, the cubic forces are 39% of the harmonic ones. The strongest bonds set that figure, which says little of a loosely held atom. Over all the modes, most of which carry little heat, the phonons' widths are on average 11.9% of their frequencies, and would be 7.8% without four-phonon scattering. Four-phonon collisions make 20% of the scattering of those that carry the heat.", "Half of the heat is carried by phonons below 21 cm⁻¹, and nine tenths below 43, in a spectrum that reaches 252 and whose widest gap runs from 132 to 239. Half is carried by free paths of over 6.0 nm, in modes that hold 1.1% of the heat capacity. Half is carried by phonons that are faster than 1.2 km/s, and half by those that live longer than 4.5 ps. These medians follow whichever modes still carry the heat, so more scattering can raise them.", "By frequency, in steps of 10 cm⁻¹ from zero, the shares of the heat are 17, 30, 28, 12, 6 and 3%, with 5% above 60. By branch, counted from the lowest at each wavevector, the first 6 carry 33, 21, 24, 4, 3 and 3%, and the other 24 together 12%.", "These are the 8 modes with the largest shares of the heat on this mesh of 810 wavevectors, each with its number of equivalent wavevectors, its frequency, speed and lifetime, and their joint share: branch 3 at q = (0, 0, 1/9), ×2, 10 cm⁻¹, 2.1 km/s, 28 ps, 2.8%; branch 3 at q = (0, 1/5, 1/9), ×4, 17 cm⁻¹, 2.3 km/s, 11 ps, 2.6%; branch 3 at q = (1/9, 0, 0), ×2, 10 cm⁻¹, 2.2 km/s, 22 ps, 2.4%; branch 1 at q = (0, 0, 1/9), ×2, 5 cm⁻¹, 1.2 km/s, 79 ps, 2.4%; branch 3 at q = (1/9, 1/5, 1/9), ×8, 21 cm⁻¹, 2.3 km/s, 5.0 ps, 2.0%; branch 3 at q = (0, 1/5, 0), ×2, 14 cm⁻¹, 2.3 km/s, 11 ps, 1.9%; branch 3 at q = (1/9, 0, 1/9), ×4, 15 cm⁻¹, 2.3 km/s, 8.3 ps, 1.7%; branch 1 at q = (1/9, 1/5, 0), ×4, 8 cm⁻¹, 1.2 km/s, 25 ps, 1.7%. The modes nearest Γ also stand for the longer waves that the mesh misses, so their shares, and those of the lowest frequencies, depend on the mesh. The four-phonon rates are sampled at random, so the lifetime and share of a mode that is scattered mostly that way can be far off.", "It would be 18% higher without four-phonon scattering, the same with one isotope of each element, and the same by relaxation times, which treat every collision as resisting the flow. Tunnelling between modes gives 37% of it, or 0.12 W/(m K), which is left out of the shares of the heat above. Our own correction for the longest sound waves, which phono3py's mesh samples poorly, gives 8% of the conductivity. In grains of 100 nm, whose walls scatter every phonon, it is 0.30 W/(m K), or 91% as much. That includes 0.12 W/(m K) of tunnelling, which was calculated again with the walls' scattering added to the modes' widths. Of the heat in those grains, tunnelling aside, half is carried below 22 cm⁻¹ and nine tenths below 45, and the lowest three branches carry 76%. With tunnelling, the conductivity within such a grain is 0.34 W/(m K) along a, 0.32 along b and 0.24 along c. Tunnelling isn't calculated again for the mean values without four-phonon scattering and with one isotope of each element, but is held at 0.12 W/(m K).", "By the fitted force constants, the lowest optical mode at Γ is 28 cm⁻¹, with 57% of its kinetic energy on Cs (40% on Cs2 and 16% on Cs1) and 43% on Se (39% on Se2); and the lowest mode of the waves that double the cell, at q = (1/2, 1/2, 0), is 21 cm⁻¹, with 56% of its kinetic energy on Cs (41% on Cs2 and 15% on Cs1) and 44% on Se (31% on Se2 and 13% on Se1). Under 40 cm⁻¹ the fit can be off by tens of cm⁻¹, and can hide a weak instability. A mode can be low because its atoms are heavy, so these shares needn't show which atom is held most loosely.", "At 600 K its phonons are strongly damped. Heat then also shifts their frequencies, which is left out, and can change the value by a third or more.", "A separate calculation of its harmonic spectrum, by frozen waves, found no imaginary mode at its own wavevectors.", "The remaining notes are on the crystal's structure and ground state.", "At its size, the gap in r²SCAN+rVV10 is typically 20 to 40% too narrow, by our tests, and can be under half the real one."]}, "run_times": {"this_property": ["Drawing of randomly displaced supercells: 1 s on 4 vCPUs (AMD EPYC).", "r²SCAN+rVV10 single point, 138 runs: from 6 s (30 atoms, 2×2×2 k-mesh) to 35 s (50 atoms, 12 k-points) on 16 vCPUs, summing to 36 min.", "r²SCAN+rVV10 single point, 8 runs (30 atoms, 4 k-points): 23 to 26 s each on 4 vCPUs (AMD EPYC), summing to 3.3 min.", "r²SCAN DFPT permittivity and Born charges with their ground state (10 atoms, 60 k-points, further k-points of its own for the field's response): 72 s on 4 vCPUs (AMD EPYC 9R45).", "phono3py and FourPhonon, phonon Boltzmann transport with three-phonon scattering and randomly sampled four-phonon processes, after a fit of force constants to given forces (10 atoms, 810 three-phonon q-points): 2.9 min on 16 vCPUs (AMD EPYC).", "Together these used 11 vCPU-hours."]}}